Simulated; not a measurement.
{"formula": "TiVMoO6", "space_group": "P4_2nm", "property": "orbital make-up of the electronic states", "method": {"name": "r²SCAN+U (U = 1.4 eV on Ti, 1 eV on V and 2.7 eV on Mo), with Löwdin's projections of the states", "program": "our DFT code", "known_error": "In our tests on eleven compounds of Cr to Ni, VASP's U, which acts on other orbitals than our DFT code's, gave the d states 1 to 9 points more of the valence edge, in one made the lowest empty state another band's, and moved the d states' centre up by up to 0.4 eV and the anion's p down by up to 0.6 in the five where those were compared, while another choice of orbitals often changes a share by 10 to 60% of itself."}, "notes": ["Our DFT code projects the states on free atoms' orbitals, made orthogonal by Löwdin's method, and our own script averages over energy, so counts and shares are approximate.", "A shell's centre is the mean energy of the middle 80% of its filled states, over all its element's atoms, and its marks are the means around their 10% and 90% points. Its count includes its share of the bonds, so a formally empty shell has one too.", "What a shell has below the lowest energy that is counted, as in the 2s bands of N, O and F, is left out, so its count can be short.", "Energies are from the valence-band top, and states are counted down to −12 eV. A shell may have gaps between its marks, so its centre is a mean and needn't be a level. Weight in a distant band can pull a mark far out, and the centre too.", "The U lowers the filled states of the shell that it acts on and raises the empty ones, so these figures depend on its size.", "The shares of the highest filled and the lowest empty state are means over any states that are degenerate with them. Those within 0.3 eV can differ, since a flatter band nearby can outweigh that state.", "The rest of the states lies in shells that aren't named, such as most elements' outer s, or in no orbital, as between the atoms. Most metals' empty p shells aren't projected on, so their neighbours' counts and shares take in part of that weight.", "The remaining notes are on the crystal's structure and ground state.", "The gap in r²SCAN+U may be too narrow, but a U on Mo or W can also open a gap in a crystal that is really a metal.", "r²SCAN+U can choose the wrong magnetic order, or give one to a crystal that really has none."], "caution": "The crystal's structure or ground state is in some doubt; see the notes after the results.", "structure": {"cell": {"a": 4.593, "c": 9.11}, "sites": [["Ti", "2a", 0, 0, 0], ["V", "2a", 0, 0, 0.3391], ["Mo", "2a", 0, 0, 0.6692], ["O", "4c", 0.1965, 0.1965, 0.8437], ["O", "4c", 0.2014, 0.2014, 0.5073], ["O", "4c", 0.2053, 0.2053, 0.1731]], "relaxed_in": "r²SCAN+U (U = 1.4 eV on Ti, 1 eV on V and 2.7 eV on Mo)", "starting_structure": "a calculated one from the Alexandria database"}, "values": {"filled_shells": {"Ti 3d": {"electrons_per_atom": 1.8, "centre_eV": -5.0, "lower_mark_eV": -6.7, "upper_mark_eV": -2.5}, "V 3d": {"electrons_per_atom": 3.0, "centre_eV": -2.48, "lower_mark_eV": -6.2, "upper_mark_eV": -0.2}, "Mo 4d": {"electrons_per_atom": 3.5, "centre_eV": -5.07, "lower_mark_eV": -7.1, "upper_mark_eV": -1.0}, "O 2p": {"electrons_per_atom": 4.9, "centre_eV": -4.32, "lower_mark_eV": -6.5, "upper_mark_eV": -2.4}}, "shares_within_0.3_eV_of_the_valence_band_top_percent": {"V 3d": 70, "O 2p": 19, "Mo 4d": 5, "Ti 3d": 3, "the rest": 2}, "shares_within_0.3_eV_of_the_conduction_band_bottom_percent": {"Mo 4d": 45, "V 3d": 22, "O 2p": 16, "Ti 3d": 14, "the rest": 3}, "shares_of_the_highest_filled_state_percent": {"V 3d": 71, "O 2p": 24, "Ti 3d": 2, "Mo 4d": 2, "the rest": 1}, "shares_of_the_lowest_empty_state_percent": {"Mo 4d": 43, "V 3d": 29, "Ti 3d": 15, "O 2p": 12, "the rest": 1}}, "ground_state": {"method": "r²SCAN+U", "program": "our DFT code", "energy_above_hull_meV_per_atom": 29, "magnetic_order": "antiferromagnetic"}, "notes_on_the_results": {"notes": ["The remaining notes are on the crystal's structure and ground state.", "The electrons with a U may settle in several states, and this is the lowest that a search found in this cell."]}, "run_times": {"this_property": ["Our DFT code, r²SCAN+U single point with density of states (18 atoms, 196 k-points, 864-point k-mesh for the density of states, spin-polarised): 1.9 min on 16 vCPUs (AMD EPYC)."]}}